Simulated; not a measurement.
{"formula": "La2Co3RuSi4", "space_group": "P-4m2", "property": "plasma frequency and Fermi velocity", "method": {"name": "r²SCAN", "program": "The DFT code and BoltzTraP2 26.3.1", "known_error": "In our tests on 28 metals, its plasma frequencies missed the measured ones by 13% in the median and were mostly too high, most of all in the magnets Fe and FeSn, at 1.7 and 2.6 times the measured."}, "notes": ["BoltzTraP2 interpolated the bands from 765 irreducible k-points. The sums over the Fermi surface are at 300 K, without spin–orbit coupling. The plasma frequency is Drude's, unscreened. All electrons are taken to have one mean free path λ, which isn't calculated. Correlations that make electrons heavier are left out.", "These are the figures of the magnetic order that is given, and can change much with that order.", "The remaining notes are on the crystal's structure and ground state.", "r²SCAN puts the magnetic metals Cr, Fe and Co too low in energy beside many of their compounds, so one that has been made can seem unstable, most of all where that element is among its competing phases.", "r²SCAN can give a metal moments that are too large, or that the real one lacks, and can choose the wrong order."], "caution": "The crystal's structure or ground state is in some doubt; see the notes after the results.", "values": {"plasma_frequency_eV": 3.47, "rms_fermi_velocity_1e5_m_per_s": 3.62, "resistivity_times_mean_free_path_1e-16_ohm_m2": 16.3, "lowest_plasma_frequency_eV": 3.12, "highest_plasma_frequency_eV": 4.07, "resistivity_times_mean_free_path_along_best_axis_1e-16_ohm_m2": 13.4, "resistivity_times_mean_free_path_along_worst_axis_1e-16_ohm_m2": 18.2, "spin_polarisation_of_current_percent": 19}, "structure": {"cell": {"a": 4.069, "c": 10.038}, "sites": [["La", "2g", 0, 0.5, 0.2436], ["Co", "1a", 0, 0, 0], ["Co", "1b", 0.5, 0.5, 0], ["Co", "1c", 0.5, 0.5, 0.5], ["Ru", "1d", 0, 0, 0.5], ["Si", "2g", 0, 0.5, 0.6123], ["Si", "2g", 0, 0.5, 0.896]], "relaxed_in": "r²SCAN", "starting_structure": "a calculated one, made by putting other elements into a structure from the Materials Project or the Crystallography Open Database and relaxing it with the learned potential PET-OMat"}, "ground_state": {"method": "r²SCAN", "program": "dft", "energy_above_hull_meV_per_atom": 6, "magnetic_order": "ferromagnetic", "kind_of_order_is_decided_in_this_method": false}, "notes_on_the_results": {"notes": ["The plasma frequency is 3.12 eV in the ab plane and 4.07 along c, with a root mean square of 3.47.", "The resistivity times λ is 18.2 × 10⁻¹⁶ Ω m² in the ab plane and 13.4 along c, with a harmonic mean of 16.3.", "The mean plasma frequency is 2.67 eV for the majority spin and 2.21 eV for the minority spin, which add in squares. In these sums the two spins have 0.32 and 0.26 states per eV and atom, with root-mean-square velocities of 3.75 and 3.44 × 10⁵ m/s. With one relaxation time, the current's spin polarisation is 19%, in favour of the majority spin.", "The remaining notes are on the crystal's structure and ground state.", "The magnetic order is undecided, since the lowest states are too close to rank with confidence."]}, "run_times": {"this_property": ["r²SCAN single point with band energies, 8 runs (10 atoms, 576 k-points, spin-polarised): from 27 s (bands at 56 k-points) to 54 s (bands at 383 k-points) on 16 vCPUs (AMD EPYC), summing to 6.0 min.", "BoltzTraP2, band interpolation and Boltzmann transport, 4 runs (10 atoms, 12 bands): from 4 s (56 irreducible k-points) to 8 s (765 irreducible k-points) on 4 vCPUs (Intel Xeon), summing to 21 s.", "Together these used 97 vCPU-minutes."]}}